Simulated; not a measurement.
{"formula": "Bi2(SeO3)3", "space_group": "P2_1/c", "property": "point defect", "of": {"defect": "Pb on Bi's site", "site": ["Bi", "4e", 0.3313, 0.1332, 0.6887]}, "method": {"name": "r²SCAN supercell at one k-point, searched from several starting structures in PBEsol, relaxed in VASP, given its energies by single points in our DFT code, corrected for its size, and set against HSE06's band edges", "program": "VASP 6.6.1 for the supercells' structures, with our DFT code for their energies, our DFT code for the band edges and the permittivity, and pydefect 0.10.1 for the correction", "known_error": "Twenty-four acceptors' levels were 0.26 eV from measured ones on average, and mostly too deep, and localised holes were up to 0.8 eV too deep; formation energies were 0.5 eV off for Schottky and Frenkel pairs, nearly all in halides, and a like calculation of neutral oxygen vacancies was 0.8 eV off. All those tests but the oxygen vacancies' had VASP's energies for the supercells, and not our DFT code's. The cells weren't relaxed again in our DFT code, which would usually change the energies only slightly."}, "notes": ["Spin–orbit coupling is left out, and could move a level in the 6p shell of Pb by half an eV or more, though hardly one in its 6s shell.", "The remaining notes are on the crystal's structure and ground state.", "With spin–orbit coupling a gap in r²SCAN is usually too narrow, so it needn't be nearer the real one than the gap without."], "caution": "Some of these results are doubtful; see the notes after them.", "structure": {"cell": {"a": 13.543, "b": 4.735, "c": 15.402, "beta": 117.67}, "sites": [["Bi", "4e", 0.1534, 0.1377, 0.3439], ["Bi", "4e", 0.3313, 0.1332, 0.6887], ["Se", "4e", 0.0682, 0.7165, 0.1234], ["Se", "4e", 0.3293, 0.6224, 0.5185], ["Se", "4e", 0.4286, 0.5934, 0.8673], ["O", "4e", 0.0452, 0.6505, 0.7181], ["O", "4e", 0.057, 0.0506, 0.4326], ["O", "4e", 0.1567, 0.0551, 0.6827], ["O", "4e", 0.2131, 0.7039, 0.4109], ["O", "4e", 0.288, 0.6789, 0.6061], ["O", "4e", 0.2976, 0.0359, 0.293], ["O", "4e", 0.3179, 0.2377, 0.0102], ["O", "4e", 0.4127, 0.5573, 0.3395], ["O", "4e", 0.4892, 0.0337, 0.3003]], "relaxed_in": "r²SCAN", "starting_structure": "a measured one from the Crystallography Open Database"}, "values": {"host_band_gap_eV": 4.78, "stable_charges": [1, 0, -1], "transition_levels": [{"charges": "+1/0", "above_valence_band_eV": null, "below_conduction_band_eV": null}, {"charges": "0/-1", "above_valence_band_eV": 1.14, "below_conduction_band_eV": 3.64, "kind": "hole localised at the defect"}], "formation_energy_with_fermi_level_at_valence_band_top_eV": {"+1": -0.06, "0": 1.06, "-1": 2.2}, "formation_energy_with_fermi_level_in_mid_gap_eV": -0.19, "growth_for_these_energies": {"favours_the_defect": "most", "chemical_potentials_from_elements_at_0_K_eV": {"Pb": -2.21, "Bi": -2.3}, "in_equilibrium_with": ["O₂ gas at 1000 K and 1 bar", "solid PbSeO₃ from the Materials Project", "solid PbSe₂O₅ from the Materials Project"]}, "unpaired_electrons": {"+1": 0, "0": 1, "-1": 0}}, "ground_state": {"method": "r²SCAN", "program": "our DFT code", "energy_above_hull_meV_per_atom": 0, "magnetic_order": "none"}, "notes_on_the_results": {"notes": ["Charges from +1 to −1 were calculated, in a supercell of 112 atoms whose images lie 9.5 Å apart. There, at one mean-value k-point, away from Γ, VASP relaxed eight defect structures with PBEsol, and then, with r²SCAN, the best at each charge that the defect held. A relaxation stops, often at its first step in the second functional, once it is predicted to gain under 4 meV more in the first or 8 meV in the second, and that gain is counted. One that runs out of steps may have up to 50 meV left. The size correction (after Kumagai and Oba) uses a static permittivity of 15 to 26 by axis. Of two sites it is on the one that is lowest at a charge of −1, by 0.12 eV in PBEsol. Its other charges were started only there, and on another site its levels may differ.", "Aligned by the mean electrostatic potential, HSE06's valence-band top lies 0.52 eV below r²SCAN's, and its conduction-band bottom 0.30 eV above r²SCAN's, whose gap is 3.96 eV with the supercell's settings. These values leave out spin–orbit coupling, which narrows the ground state's gap by 0.72 eV. Unless it is said below, a deep level stays put while those edges move, so its depth changes by that edge's shift.", "The formation energies and levels are from single points in our DFT code with r²SCAN, at the same k-point, on the structures that VASP relaxed: the perfect cell's and the defect's at charges of +1, 0 and −1, and also as the trapped hole distorts it. The elements' energies are our DFT code's too, as the chemical potentials are. The structures, the spins, the orbitals that decide which states count and the relaxation that follows a capture are VASP's. So are r²SCAN's own gap and band edges above, and the energy by which the perfect crystal traps a carrier, which therefore compares only roughly with the energies here.", "The level (+1/0) isn't settled, since if the localised hole comes out too deep, it comes out too near the valence band. The crossing (+1/−1) doesn't depend on that, and lies 1.13 eV above the valence-band top. At the level (0/−1) the hole is localised on a single Pb (one with 6 O neighbours). Its energy is taken from the orbital that it empties, in the distorted cell with that orbital filled, since r²SCAN would spread it out, and moves with the valence-band top from r²SCAN to HSE06. In our tests holes that spread this far over their neighbours came out 0.2 to 0.3 eV too deep in a cell of the usual size.", "At a charge of −1, it has 8 O at 2.46 to 2.88 Å, where Bi had 8 O at 2.25 to 2.82 Å. At a charge of +1, it has 7 O at 2.20 to 2.42 Å, where Bi had 7 O at 2.25 to 2.74 Å. At a charge of 0 the defect has the localised hole. 35% of its orbital is on one Pb, with 39% in all on five O nearby. The Pb's 6 bonds to O, of 2.46 to 2.68 Å, shorten by between 0.08 and 0.23 Å.", "The following capture's numbers are only for information, and aren't settled, since the carrier is loosely trapped, and in GaN such a one's emission came out 0.8 eV too low. At a charge of 0 the defect can capture an electron from the conduction-band bottom, which frees 3.64 eV. The atoms then move, by 3.6 amu^½ Å in mass-weighted distance, and give 0.98 eV to phonons, so the emission peaks at 2.66 eV. Of that relaxation, 0.30 eV is the correction for the cell's size, mostly for the ions' polarisation beyond it. The motion and its forces are only those within the cell. By the forces that set off that motion, the phonons' mean energy is 54 meV, and so the Huang–Rhys factor is 18. That makes the band 0.54 eV wide at half its height in the cold, and 0.61 eV at 300 K. The two states' parabolas cross 1.8 eV up, which is the classical barrier to capture without light. Any error in HSE06's gap passes into these energies.", "By this method a hole also traps itself in the perfect crystal, by 0.66 eV, so no more than the rest of its depth binds it to the defect.", "These numbers aren't settled, and are only for information. Counted from the valence-band top, the runs put the level (+1/0) at 1.12 eV.", "O₂ is taken as no richer than at 1000 K and 1 bar, and all else is at 0 K. With the Fermi level less than 0.06 eV above the valence-band top, or less than 2.58 eV below the conduction-band bottom, its energy is below zero, so it would form until it had pushed the Fermi level back.", "The charge 0 is stable by only 0.01 eV, which is within this method's error, so it may not be stable at all. Only the nearest neighbours are listed, so longer bonds may be left out. In such a compound of Bi, HSE06's gap may be too wide as well as too narrow, and the levels' depths err with it. The edges' error also passes into the formation energies of charged states, and of those with a shallow or localised carrier.", "The remaining notes are on the crystal's structure and ground state.", "The ground state's band edges weren't searched for again with spin–orbit coupling, so its gap with that may be too wide.", "Without spin–orbit coupling, a wide gap in r²SCAN of an oxide of Bi is typically within about 10% of the measured edge of absorption."]}, "run_times": {"this_property": ["Our DFT code, HSE06 single point with band energies (56 atoms, 8 k-points, bands at 5 k-points): 7.0 min on 32 vCPUs (AMD EPYC).", "Our DFT code, r²SCAN single point with band energies (56 atoms, 30 k-points, bands at 4 k-points): 17 s on 16 vCPUs (AMD EPYC).", "Our DFT code, r²SCAN single point with band energies (56 atoms, 30 k-points, bands at 12 k-points): 3.3 min on 4 vCPUs (Intel Xeon).", "Our DFT code, r²SCAN DFPT Γ-point phonons, permittivity and Born charges with their ground state (56 atoms, 15 k-points, further k-points of its own for the field's response): 7.0 min on 16 vCPUs (AMD EPYC).", "pydefect, finite-size charge corrections, 15 runs: 2 to 5 s each on 4 vCPUs (AMD EPYC), summing to 41 s.", "Our DFT code, r²SCAN single point, 5 runs (112 atoms, 1 k-point): from 46 s to 4.2 min (spin-polarised) on 4 vCPUs (Intel Xeon), summing to 8.8 min.", "Its runs, timed or not, include those on the perfect crystal, and any on an element, but not those behind its hull of competing phases."]}}